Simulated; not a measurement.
{"formula": "Pt2InSn", "space_group": "P-6m2", "property": "plasma frequency and Fermi velocity", "method": {"name": "r²SCAN", "program": "The DFT code and BoltzTraP2 26.3.1", "known_error": "In our tests on 28 metals, its plasma frequencies missed the measured ones by 13% in the median and were mostly too high, most of all in the magnets Fe and FeSn, at 1.7 and 2.6 times the measured."}, "notes": ["BoltzTraP2 interpolated the bands from 210 irreducible k-points. The sums over the Fermi surface are at 300 K, without spin–orbit coupling. The plasma frequency is Drude's, unscreened. All electrons are taken to have one mean free path λ, which isn't calculated. Correlations that make electrons heavier are left out."], "structure": {"cell": {"a": 4.12, "c": 5.519}, "sites": [["Pt", "2g", 0, 0, 0.251], ["In", "1c", "1/3", "2/3", 0], ["Sn", "1f", "2/3", "1/3", 0.5]], "relaxed_in": "r²SCAN", "starting_structure": "a calculated one from the Open Quantum Materials Database"}, "values": {"plasma_frequency_eV": 7.34, "rms_fermi_velocity_1e5_m_per_s": 11.1, "resistivity_times_mean_free_path_1e-16_ohm_m2": 10.3, "lowest_plasma_frequency_eV": 5.37, "highest_plasma_frequency_eV": 8.15, "resistivity_times_mean_free_path_along_best_axis_1e-16_ohm_m2": 8.5, "resistivity_times_mean_free_path_along_worst_axis_1e-16_ohm_m2": 18.2}, "ground_state": {"method": "r²SCAN", "program": "dft", "energy_above_hull_meV_per_atom": 1, "magnetic_order": "none"}, "notes_on_the_results": {"notes": ["The plasma frequency is 8.15 eV in the ab plane and 5.37 along c, with a root mean square of 7.34. On their own k-mesh, these sums have 0.34 states per eV and atom at the Fermi level.", "The resistivity times λ is 8.50 × 10⁻¹⁶ Ω m² in the ab plane and 18.2 along c, with a harmonic mean of 10.3."]}, "run_times": {"this_property": ["r²SCAN single point with band energies, 3 runs (4 atoms, 700 k-points): from 11 s (bands at 80 k-points) to 19 s (bands at 320 k-points) on 4 vCPUs (AMD EPYC), summing to 41 s.", "BoltzTraP2, band interpolation and Boltzmann transport, 2 runs (4 atoms, 4 bands): 11 s (210 irreducible k-points) and 15 s (80 irreducible k-points) on 4 vCPUs (AMD EPYC).", "Together these used 4.5 vCPU-minutes."]}}